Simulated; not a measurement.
{"formula": "Zr6Pd16Al7", "space_group": "Fm-3m", "property": "relaxed structure and formation energy", "method": {"name": "r²SCAN", "program": "dft", "known_error": "On alloys and other crystals with few anions or none in our tests, it missed measured formation enthalpies by 0.05 eV per atom and volumes by 1.5% on average. Its competing phases and elements may have used any of our builds. Put on one zero, their energies agreed within 0.13 meV per atom in nine of ten, but about one magnetic run in fifty ended in another state."}, "notes": ["A learned potential took the relaxation's first steps, and DFT finished it. No distortion of lower symmetry was looked for, except any that an order of spins or orbitals brings, so the crystal may be unstable against one.", "The hull is built from a list of measured and predicted phases of these elements, in the same method. Most of those were relaxed by a learned potential and then loosely by DFT, which in a few left the potential's cell as it was.", "In our tests the cohesive energies of 22 transition metals missed by 0.4 eV per atom on average, and a compound carries its elements' errors in proportion.", "The states at the Fermi level are averaged over about 0.1 eV.", "A label such as Pd1 counts that element's sites, in the structure's order.", "The formation energy is relative to ω-Zr (lower in r²SCAN than its usual form), fcc Pd (ferromagnetic in r²SCAN, unlike the real metal; the moments lower that metal by about 10 meV per Pd atom) and fcc Al.", "Our list of phases has no other structure of this formula, so none was compared."], "structure": {"cell": {"a": 12.32}, "sites": [["Zr", "24e", 0.2966, 0, 0], ["Pd", "32f", 0.1176, 0.1176, 0.1176], ["Pd", "32f", 0.3377, 0.3377, 0.3377], ["Al", "4a", 0, 0, 0], ["Al", "24d", 0, 0.25, 0.25]], "relaxed_in": "r²SCAN", "before_relaxation": {"source": "a guess, made by putting other elements into another crystal's structure, and relaxing or resizing it with learned potentials", "space_group": "Fm-3m", "cell": {"a": 12.322}, "sites": [["Zr", "24e", 0.298, 0, 0], ["Pd", "32f", 0.1177, 0.1177, 0.1177], ["Pd", "32f", 0.3372, 0.3372, 0.3372], ["Al", "4a", 0, 0, 0], ["Al", "24d", 0, 0.25, 0.25]]}}, "values": {"formation_energy_eV_per_atom": -0.877, "energy_above_hull_meV_per_atom": 0, "cohesive_energy_eV_per_atom": 5.18, "band_gap_eV": 0.0, "states_at_fermi_level_per_eV_per_atom": 0.52, "unenhanced_sommerfeld_coefficient_mJ_per_K2_per_mol_of_atoms": 1.22, "density_g_per_cm3": 8.66, "volume_Å3_per_atom": 16.12, "magnetic_order": "none", "dimensions_of_bonding": 3, "is_polar": false, "nearest_neighbours_Å": {"Pd–Al": 2.51, "Zr–Pd": 2.87}, "neighbours": {"Zr": "8 Pd (4 at 2.87 and 4 at 3.01 Å), 4 Al at 3.13 Å and 4 Zr at 3.54 Å", "Pd1": "4 Al (1 at 2.51 and 3 at 2.72 Å), 6 Pd (3 at 2.82 and 3 at 2.90 Å) and 3 Zr at 3.01 Å", "Pd2": "3 Al at 2.52 Å, 6 Pd (3 at 2.82 and 3 at 3.06 Å) and 3 Zr at 2.87 Å [icosahedron]", "Al1": "8 Pd at 2.51 Å [cube]", "Al2": "8 Pd (4 at 2.52 and 4 at 2.72 Å) and 4 Zr at 3.13 Å [icosahedron]"}, "lowest_mixture_of_other_formulas": [{"formula": "Pd2ZrAl", "space_group": "P6_3/mmc", "share_of_atoms": 0.621, "formation_energy_eV_per_atom": -0.855, "structure_is_from": "OQMD"}, {"formula": "ZrPd3", "space_group": "P6_3/mmc", "share_of_atoms": 0.207, "formation_energy_eV_per_atom": -0.847, "structure_is_from": "the Materials Project"}, {"formula": "PdAl", "space_group": "P2_13", "share_of_atoms": 0.172, "formation_energy_eV_per_atom": -0.926, "structure_is_from": "the Materials Project"}], "energy_above_that_mixture_meV_per_atom": -11}, "notes_on_the_results": {"notes": ["The relaxed crystal is itself among the listed phases, one built by analogy with a form of Zr₆Ni₁₆Al₇.", "No lower state came from starting with parallel or opposed spins."]}, "run_times": {"relaxation_and_ground_state": ["The learned potential PET-MAD, first guess at the structure, which DFT may not use (29 atoms): 10 s on 4 vCPUs (Intel Xeon).", "r²SCAN single point, 5 runs (29 atoms): from 13 s (4×4×4 k-mesh, light settings) to 74 s (4×4×4 k-mesh, spin-polarised, light settings) on 4 vCPUs (Intel Xeon), summing to 3.2 min.", "r²SCAN single point, 6 runs: from 10 s (29 atoms, 6×6×6 k-mesh) to 2.0 min (58 atoms, 32 k-points, spin-polarised, light settings) on 16 vCPUs (Intel Xeon), summing to 5.9 min.", "r²SCAN relaxation (29 atoms, 5×5×5 k-mesh, 4 steps): 14 s on 16 vCPUs (Intel Xeon).", "r²SCAN single point with band energies (29 atoms, 5×5×5 k-mesh, bands at 32 k-points): 14 s on 16 vCPUs (Intel Xeon).", "Together these used 1.9 vCPU-hours."]}}